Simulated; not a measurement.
{"formula": "Sc2AuAl", "space_group": "Amm2", "property": "magnetic ground state among collinear orders", "method": {"name": "r²SCAN", "program": "dft", "known_error": "On metals with no moment on V to Ni or in an f shell in our tests, it told rightly whether a magnet has a net moment or is an antiferromagnet in 4 of 7, gave moments to 7 of 18 that have no magnetic order, and made weak magnets' moments several times too large. Its competing phases and elements may have used any of our builds. Put on one zero, their energies agreed within 0.13 meV per atom in nine of ten, but about one magnetic run in fifty ended in another state."}, "notes": ["The moments are spins alone, and a site's is that within a sphere whose radius is about 0.4 of its atom's shortest bond.", "A label such as Sc1 counts that element's sites, in the structure's order.", "The values with spin–orbit coupling rest on a further run, with no atom moved and the spins started along c. All the others leave it out.", "The polarisation is averaged over about 0.1 eV."], "caution": "Some of these results are doubtful; see the notes after them.", "structure": {"cell": {"a": 4.365, "b": 3.448, "c": 10.702}, "sites": [["Sc", "2a", 0, 0, 0], ["Sc", "2b", 0.5, 0, 0.308], ["Au", "2a", 0, 0, 0.7304], ["Al", "2b", 0.5, 0, 0.582]], "relaxed_in": "r²SCAN", "starting_structure": "a calculated one from the Alexandria database"}, "values": {"magnetic_order": "ferromagnetic", "kind_of_order_is_decided_in_this_method": false, "net_moment_μB_per_formula_unit": 0.26, "magnetisation_T": 0.038, "site_moments_μB": {"Sc1": 0.09, "Sc2": 0.05}, "spin_polarisation_at_fermi_level_percent": 2, "with_spin_orbit": {"net_spin_moment_μB_per_formula_unit": 0.27}, "without_it_on_the_same_k_points": {"net_spin_moment_μB_per_formula_unit": 0.25}, "list_of_orders": [{"order": "parallel spins", "energy_meV_per_magnetic_atom": 0}, {"order": "no moments", "energy_meV_per_magnetic_atom": 1.1}]}, "ground_state": {"method": "r²SCAN", "program": "dft", "energy_above_hull_meV_per_atom": 41}, "notes_on_the_results": {"notes": ["By their coarse meshes of k-points, the list's energies can be several meV off.", "The magnetic order is undecided, since the lowest states are too close to rank with confidence. The values are for one of them. DFT often gives a metal weak moments that the real one lacks, so this one's may not be real.", "This is the lowest state found from seven collinear starts. The list's distances and energies, per Sc, are from rougher runs with fewer k-points, on the structure relaxed from parallel spins. With the two compared states relaxed and with the full k-points, the best other state lies 1.2 meV per Sc higher."]}}